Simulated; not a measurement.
{"formula": "Mg5Au3", "space_group": "I4/mcm", "property": "Mössbauer parameters", "of": {"nucleus": "197Au"}, "method": {"name": "r²SCAN", "program": "dft", "known_error": "Those of linear gold(I) were 11 to 38% too small, and those of square-planar gold(III) up to 1.9 mm/s off, most of all where the measured one is near zero."}, "notes": ["Spin–orbit coupling is left out, which can move the gradients at and beside Au. In our tests it moved some heavy elements' by next to nothing, and Bi's in Bi₂Se₃ by over half.", "The line was fitted to shifts from −1.47 to +2.45 mm/s, so one outside that range may be further off."], "caution": "Some of these results are doubtful; see the notes after them.", "structure": {"cell": {"a": 10.586, "c": 5.344}, "sites": [["Mg", "4b", 0, 0.5, 0.25], ["Mg", "16k", 0.0806, 0.2204, 0], ["Au", "4a", 0, 0, 0.25], ["Au", "8h", 0.1615, 0.6615, 0]], "relaxed_in": "r²SCAN", "starting_structure": "a calculated one from the Alexandria database"}, "values": {"sites": {"Au1": {"isomer_shift_mm_per_s": null, "quadrupole_splitting_mm_per_s": -3.8, "Vzz_1e21_V_per_m2": -35.8, "asymmetry": 0, "Vzz_axis": "along c (towards a neighbouring Au)"}, "Au2": {"isomer_shift_mm_per_s": null, "quadrupole_splitting_mm_per_s": -0.73, "Vzz_1e21_V_per_m2": -6.7, "asymmetry": 0.38, "Vzz_axis": "at right angles to c"}}}, "ground_state": {"method": "r²SCAN", "program": "dft", "energy_above_hull_meV_per_atom": 0, "magnetic_order": "none"}, "notes_on_the_results": {"notes": ["The parameters are for atoms at rest. Velocities are for the γ ray of 77.3 keV. The splitting has the sign of eQVzz, for the ground level's tabulated quadrupole moment Q of +547 mb (Stone, IAEA, INDC(NDS)-0833, 2021). A site's number counts its element's sites in the structure's order.", "At Au1 the isomer shift comes out as +4.76 mm/s.", "At Au2 the isomer shift comes out as +5.45 mm/s.", "At Au2, a coarser mesh of k-points changes the quadrupole splitting by 0.09 mm/s.", "By Löwdin's projections in the DFT code, Au1's d orbitals hold 9.80 electrons, and dxy + dx²−y² − (dxz + dyz)/2 − dz² is +0.07, with z along the axis of Vzz; Au2's d orbitals hold 9.83 electrons, and dxy + dx²−y² − (dxz + dyz)/2 − dz² is +0.01, with z along the axis of Vzz. These counts move charge from anions to cations, so they compare only between sites with like neighbours, and to about 0.03 electron. A positive imbalance makes Vzz more positive, but uneven p orbitals, which aren't counted, often outweigh it.", "The isomer shift is against a source in Pt, from the density at the nucleus by a straight line that is fitted to the measured shifts of 12 sites. It misses those by nearly a fifth of their range, so the shift isn't given as a value.", "The remaining notes are on the crystal's structure and ground state.", "Learned potentials relaxed some other structures of this formula and put them higher, and DFT didn't calculate them, so one may still be lower."]}, "run_times": {"this_property": ["r²SCAN single point with electric field gradients (16 atoms, 648 k-points): 44 s on 4 vCPUs (Intel Xeon).", "r²SCAN single point with electric field gradients on a coarser k-mesh as a check (16 atoms, 320 k-points): 47 s on 4 vCPUs (Intel Xeon).", "r²SCAN single point (16 atoms, 320 k-points): 42 s on 4 vCPUs (AMD EPYC).", "Together these used 8.9 vCPU-minutes."]}}